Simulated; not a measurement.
{"formula": "TiAuZn", "space_group": "P-6m2", "property": "electric field gradients and quadrupole couplings", "method": {"name": "r²SCAN", "program": "dft", "known_error": "These runs use the DFT code's usual PAW data, as the ground state did."}, "notes": ["The gradients are for atoms at rest. Vzz is the tensor's principal value of largest size. A coupling is the size of eQVzz/h, for the isotope's tabulated quadrupole moment Q (Stone, IAEA, INDC(NDS)-0833, 2021).", "Spin–orbit coupling is left out, which can move the gradients at and beside Au. In our tests it moved some heavy elements' by next to nothing, and Bi's in Bi₂Se₃ by over half.", "The gradients are those of the magnetic state, whose order, uneven filling of the orbitals or slight distortion can give a site a gradient or an asymmetry that the structure's symmetry forbids. Where it makes a site's atoms differ, the largest is given. An NQR line leaves out the hyperfine field of that order, which would split it.", "The remaining notes are on the crystal's structure and ground state.", "A non-collinear magnetic order, of which none was calculated, may be lower.", "r²SCAN can give a metal moments that are too large, or that the real one lacks, and can choose the wrong order."], "caution": "Some of these results are doubtful; see the notes after them.", "structure": {"cell": {"a": 4.386, "c": 2.903}, "sites": [["Ti", "1a", 0, 0, 0], ["Au", "1d", "1/3", "2/3", 0.5], ["Zn", "1f", "2/3", "1/3", 0.5]], "relaxed_in": "r²SCAN", "starting_structure": "a calculated one from the Alexandria database"}, "values": {"sites": {"Ti": {"Vzz_1e21_V_per_m2": -5.14, "asymmetry": 0.03, "isotope": "49Ti", "quadrupole_coupling_size_MHz": 30.7, "highest_NQR_line_MHz": 6.58}, "Au": {"Vzz_1e21_V_per_m2": 20.7, "asymmetry": 0.01, "Vzz_axis": "along c", "isotope": "197Au", "quadrupole_coupling_size_MHz": 274, "highest_NQR_line_MHz": 137}, "Zn": {"Vzz_1e21_V_per_m2": 8.67, "asymmetry": 0.02, "isotope": "67Zn", "quadrupole_coupling_size_MHz": 25.6, "highest_NQR_line_MHz": 7.67}}}, "ground_state": {"method": "r²SCAN", "program": "dft", "energy_above_hull_meV_per_atom": 50, "magnetic_order": "antiferromagnetic"}, "notes_on_the_results": {"notes": ["By Löwdin's projections in the DFT code, Au's d orbitals hold 9.63 electrons, and dxy + dx²−y² − (dxz + dyz)/2 − dz² is −0.06, with z along the axis of Vzz. These counts move charge from anions to cations, so they compare only between sites with like neighbours, and to about 0.03 electron. A positive imbalance makes Vzz more positive, but uneven p orbitals, which aren't counted, often outweigh it.", "The gradient at Au is less sure than the known error says. Those of linear gold(I) were 11 to 38% too small, and those of square-planar gold(III) up to 1.9 mm/s off, most of all where the measured one is near zero.", "At Ti and Zn, a coarser mesh of k-points may change the gradient by up to a quarter, or by 0.04 × 10²¹ V/m² where it is small.", "The remaining notes are on the crystal's structure and ground state.", "The crystal lies 50 meV per atom above another structure of this formula, one built by analogy with a form of CeAuZn, in space group P6_3/mmc."]}, "run_times": {"this_property": ["r²SCAN single point with electric field gradients (6 atoms, 4,032 k-points, spin-polarised): 57 s on 16 vCPUs (Intel Xeon).", "r²SCAN single point with electric field gradients on a coarser k-mesh as a check (6 atoms, 1,920 k-points, spin-polarised): 68 s on 4 vCPUs (Intel Xeon).", "r²SCAN single point (6 atoms, 910 k-points, spin-polarised): 2.1 min on 4 vCPUs (Intel Xeon).", "Together these used 28 vCPU-minutes."]}}